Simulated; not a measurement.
{"formula": "MgNi2As", "space_group": "Cmcm", "property": "plasma frequency and Fermi velocity", "method": {"name": "r²SCAN", "program": "The DFT code and BoltzTraP2 26.3.1", "known_error": "In our tests on 28 metals, its plasma frequencies missed the measured ones by 13% in the median and were mostly too high, most of all in the magnets Fe and FeSn, at 1.7 and 2.6 times the measured."}, "notes": ["BoltzTraP2 interpolated the bands from 5620 irreducible k-points. The sums over the Fermi surface are at 300 K, without spin–orbit coupling. The plasma frequency is Drude's, unscreened. All electrons are taken to have one mean free path λ, which isn't calculated. Correlations that make electrons heavier are left out."], "caution": "The crystal's structure or ground state is in some doubt; see the notes after the results.", "structure": {"cell": {"a": 3.499, "b": 9.61, "c": 6.582}, "sites": [["Mg", "4c", 0, 0.0388, 0.25], ["Ni", "8f", 0, 0.3593, 0.056], ["As", "4c", 0, 0.7601, 0.25]], "relaxed_in": "r²SCAN", "starting_structure": "a calculated one from the Alexandria database"}, "values": {"plasma_frequency_eV": 4.3, "rms_fermi_velocity_1e5_m_per_s": 4.63, "resistivity_times_mean_free_path_1e-16_ohm_m2": 13.2, "lowest_plasma_frequency_eV": 3.56, "highest_plasma_frequency_eV": 5.22, "resistivity_times_mean_free_path_along_best_axis_1e-16_ohm_m2": 9.42, "resistivity_times_mean_free_path_along_worst_axis_1e-16_ohm_m2": 18.2}, "ground_state": {"method": "r²SCAN", "program": "dft", "energy_above_hull_meV_per_atom": 74, "magnetic_order": "none"}, "notes_on_the_results": {"notes": ["The plasma frequency is 5.22 eV along a, 3.93 along c and 3.56 along b, with a root mean square of 4.30. On their own k-mesh, these sums have 0.46 states per eV and atom at the Fermi level.", "The resistivity times λ is 9.42 × 10⁻¹⁶ Ω m² along a, 14.9 along c and 18.2 along b, with a harmonic mean of 13.2.", "The remaining notes are on the crystal's structure and ground state.", "Another structure of this formula, one built by analogy with a form of MgNi₂P, in space group Pnma, lies 44 meV per atom below the crystal."]}, "run_times": {"this_property": ["r²SCAN single point with band energies (8 atoms, 400 k-points, bands at 144 k-points): 25 s on 4 vCPUs (Intel Xeon).", "r²SCAN single point with band energies, 12 runs (8 atoms, 400 k-points): from 7 s (bands at 333 k-points) to 48 s (bands at 1,405 k-points) on 16 vCPUs, summing to 4.4 min.", "BoltzTraP2, band interpolation and Boltzmann transport, 4 runs (8 atoms, 6 bands): from 6 s (144 irreducible k-points) to 27 s (2,096 irreducible k-points) on 4 vCPUs (AMD EPYC), summing to 50 s.", "BoltzTraP2, band interpolation and Boltzmann transport (8 atoms, 6 bands, 5,620 irreducible k-points): 1.7 min on 32 vCPUs (Intel Xeon).", "Together these used 2.2 vCPU-hours."]}}